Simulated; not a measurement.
{"formula": "In2(C2O4)(SeO3)2·4H2O", "space_group": "P-1", "property": "surface energy and band edges", "of": {"face": "(0 1 0)", "termination": "H, with O at 0.96 Å beneath it as cut"}, "method": {"name": "r²SCAN+rVV10 on a slab, with HSE06 for the band edges that are marked so", "program": "dft", "known_error": "In our tests on ten faces, ionisation energies were on average 0.4 eV off in HSE06 and 0.8 in r²SCAN, and up to 1.1 and 1.7 too low (MgO), and seven faces' affinities 0.3 and 0.4 eV off on average, and up to 0.9 and 1.2; the surface energy is untested."}, "notes": ["Layers, chains or molecules can stay where the learned potential left them, with forces under the limit, so the outer atoms' moves are unsure.", "The cut isn't flat, but goes round some atoms.", "The cut breaks only hydrogen bonds, 4.2 H···O (2.13 Å) per nm², for the two new faces together.", "The slab is bare and stoichiometric. A learned potential (PET-OMat) chose its cut and starting positions, from which r²SCAN+rVV10 relaxed it, with its middle held. A reconstruction may have been missed.", "The remaining notes are on the crystal's structure and ground state.", "The gap in r²SCAN+rVV10 is typically 20 to 30% too narrow, by our tests."], "caution": "Some of these results are doubtful; see the notes after them.", "structure": {"cell": {"a": 5.192, "b": 6.742, "c": 9.393, "alpha": 102.73, "beta": 102.87, "gamma": 105.68}, "sites": [["In", "2i", 0.1153, 0.0386, 0.3283], ["H", "2i", 0.1303, 0.6825, 0.7639], ["H", "2i", 0.1127, 0.4807, 0.908], ["H", "2i", 0.1969, 0.7042, 0.6075], ["H", "2i", 0.3808, 0.6902, 0.9914], ["C", "2i", 0.1476, 0.0824, 0.0182], ["Se", "2i", 0.4629, 0.6618, 0.3556], ["O", "2i", 0.0504, 0.6983, 0.6612], ["O", "2i", 0.1868, 0.6356, 0.9269], ["O", "2i", 0.2193, 0.1333, 0.9078], ["O", "2i", 0.2141, 0.1398, 0.5934], ["O", "2i", 0.2332, 0.7638, 0.2671], ["O", "2i", 0.2971, 0.1545, 0.1546], ["O", "2i", 0.4586, 0.7252, 0.5411]], "relaxed_in": "r²SCAN+rVV10", "starting_structure": "a calculated one from the Materials Project", "slab": {"atoms": 84, "thickness_A": 18.6, "surface_cell": {"a": 5.19, "b": 9.39, "gamma": 77.1}}}, "values": {"surface_energy_J_per_m2": 0.17, "cleavage_energy_meV_per_A2": 20.8, "ionisation_energy_eV": 6.84, "electron_affinity_eV": 2.91, "ionisation_energy_hse06_eV": 7.47, "electron_affinity_hse06_eV": 2.38, "gap_at_face_eV": 3.93, "tensile_surface_stress_averaged_over_directions_N_per_m": 0.2, "outer_atoms_move_out_from_slab_middle_A": {"H": -1.02}}, "ground_state": {"method": "r²SCAN+rVV10", "program": "dft", "energy_above_hull_meV_per_atom": 37, "magnetic_order": "none"}, "notes_on_the_results": {"notes": ["Relaxing moves H atoms by up to 1.4 Å, so the values are of a face that has rearranged, and may no longer end as it was cut."]}, "run_times": {"this_property": ["The learned potential PET-OMat, first guess at the structure, which DFT may not use (28 atoms): 11 s on 4 vCPUs (Intel Xeon).", "The learned potential PET-OMat, screening and relaxations of candidate slabs, 4 runs: from 6.0 min (at most 200 atoms, 1 face) to 14 min (at most 128 atoms, 14 faces) on 16 vCPUs, summing to 33 min.", "r²SCAN+rVV10 relaxation in a fixed cell, 6 runs (cell with vacuum): from 26 s (84 atoms, 8 k-points, 5 steps) to 1.9 min (112 atoms, 4 k-points, 16 steps) on 16 vCPUs (AMD EPYC), summing to 5.5 min.", "r²SCAN+rVV10 single point, 11 runs: from 5 s (28 atoms, 48 k-points) to 32 s (112 atoms, 6 k-points, cell with vacuum) on 16 vCPUs (AMD EPYC), summing to 2.9 min.", "r²SCAN+rVV10 single point with band energies, 4 runs: from 4 s (28 atoms, 24 k-points, bands at 1 k-point) to 41 s (84 atoms, 12 k-points, bands at 22 k-points, cell with vacuum) on 16 vCPUs (AMD EPYC), summing to 80 s.", "HSE06 single point with band energies (28 atoms, 24 k-points, bands at 4 k-points): 17 s on 16 vCPUs (AMD EPYC).", "HSE06 single point, 2 runs (56 atoms, 6 k-points, cell with vacuum): 55 to 59 s each on 16 vCPUs.", "Together these used 12 vCPU-hours.", "These runs were for 4 cuts of its faces together."]}}